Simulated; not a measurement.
{"formula": "Sr3InGa", "space_group": "Cmcm", "property": "relaxed structure and formation energy", "method": {"name": "r²SCAN", "program": "dft", "known_error": "On layered and molecular crystals in our tests, it missed measured formation enthalpies by 0.09 eV per atom on average, and without dispersion forces made volumes 4% too large. Its competing phases and elements may have used any of our builds. Put on one zero, their energies agreed within 0.13 meV per atom in nine of ten, but about one magnetic run in fifty ended in another state."}, "notes": ["A learned potential took the relaxation's first steps, and DFT finished it. No distortion of lower symmetry was looked for, except any that an order of spins or orbitals brings, so the crystal may be unstable against one.", "The hull is built from a list of measured and predicted phases of these elements, in the same method. Most of those were relaxed by a learned potential and then loosely by DFT, which in a few left the potential's cell as it was.", "The states at the Fermi level are averaged over about 0.1 eV.", "A label such as Sr1 counts that element's sites, in the structure's order.", "The formation energy is relative to fcc Sr (ferromagnetic in r²SCAN, unlike the real metal; the moments lower that metal by about 8 meV per Sr atom), tetragonal In and α-Ga.", "Our list of phases has no other structure of this formula, so none was compared."], "caution": "Some of these results are doubtful; see the notes after them.", "values": {"formation_energy_eV_per_atom": -0.384, "energy_above_hull_meV_per_atom": 76, "cohesive_energy_eV_per_atom": 2.51, "band_gap_eV": 0.0, "states_at_fermi_level_per_eV_per_atom": 0.36, "unenhanced_sommerfeld_coefficient_mJ_per_K2_per_mol_of_atoms": 0.84, "density_g_per_cm3": 4.08, "volume_Å3_per_atom": 36.39, "magnetic_order": "antiferromagnetic", "kind_of_order_is_decided_in_this_method": true, "net_moment_μB_per_formula_unit": 0.0, "dimensions_of_bonding": 2, "is_polar": false, "nearest_neighbours_Å": {"Sr–Ga": 3.38, "Sr–In": 3.4}, "neighbours": {"Sr1": "2 Ga at 3.38 Å, 2 In at 3.41 Å and 5 Sr (1 at 3.93 and 4 at 4.00 Å)", "Sr2": "4 In (2 at 3.48 and 2 at 3.49 Å), 4 Ga (2 at 3.50 and 2 at 3.51 Å) and 6 Sr (1 at 3.93, 1 at 3.94 and 4 at 4.00 Å)", "Sr3": "2 Ga at 3.39 Å, 2 In at 3.40 Å and 5 Sr (1 at 3.94 and 4 at 4.00 Å)", "In": "8 Sr at 3.40 to 3.49 Å", "Ga": "8 Sr at 3.38 to 3.51 Å"}, "shortest_distances_of_other_pairs_Å": {"In–Ga": 4.0}, "lowest_mixture_of_other_formulas": [{"formula": "Sr8Ga7", "space_group": "P2_13", "share_of_atoms": 0.429, "formation_energy_eV_per_atom": -0.481, "structure_is_from": "the Materials Project"}, {"formula": "Sr3In2", "space_group": "C2/c", "share_of_atoms": 0.329, "formation_energy_eV_per_atom": -0.484, "structure_is_by_analogy": true}, {"formula": "Sr28In11", "space_group": "Imm2", "share_of_atoms": 0.242, "formation_energy_eV_per_atom": -0.388, "structure_is_from": "the Materials Project"}], "energy_above_that_mixture_meV_per_atom": 76}, "structure": {"cell": {"a": 5.667, "b": 22.771, "c": 5.64}, "sites": [["Sr", "4c", 0, 0.0774, 0.25], ["Sr", "4c", 0, 0.25, 0.25], ["Sr", "4c", 0, 0.4229, 0.25], ["In", "4c", 0, 0.6605, 0.25], ["Ga", "4c", 0, 0.8411, 0.25]], "relaxed_in": "r²SCAN", "before_relaxation": {"source": "a calculated one from the Alexandria database", "space_group": "Cmcm", "cell": {"a": 5.7, "b": 22.394, "c": 5.695}, "sites": [["Sr", "4c", 0, 0.0754, 0.25], ["Sr", "4c", 0, 0.2501, 0.25], ["Sr", "4c", 0, 0.425, 0.25], ["In", "4c", 0, 0.6594, 0.25], ["Ga", "4c", 0, 0.8425, 0.25]]}}, "notes_on_the_results": {"notes": ["The strongest bonds, judged by their lengths, form layers, and the shortest contact between those is Sr–Sr at 4.50 Å.", "DFT often gives a metal weak moments that the real one lacks, so this one's may not be real.", "The Sr–Sr contact of 4.50 Å isn't counted as a bond, but is at most 5% longer than the bonds in Sr metal, so the crystal's bonding may well be three-dimensional after all."]}, "run_times": {"relaxation_and_ground_state": ["The learned potential PET-MAD, first guess at the structure, which DFT may not use (10 atoms): 12 s on 4 vCPUs (AMD EPYC).", "r²SCAN single point, 9 runs (10 atoms): from 11 s (100 k-points, light settings) to 66 s (100 k-points, spin-polarised, light settings) on 4 vCPUs (AMD EPYC), summing to 6.3 min.", "r²SCAN single point, 12 runs (spin-polarised, light settings): from 16 s (10 atoms, 144 k-points) to 46 s (20 atoms, 50 k-points) on 16 vCPUs (AMD EPYC), summing to 5.4 min.", "r²SCAN relaxation, 3 runs (spin-polarised): from 27 s (10 atoms, 100 k-points, 5 steps) to 65 s (20 atoms, 140 k-points, 4 steps) on 16 vCPUs (AMD EPYC), summing to 2.3 min.", "r²SCAN single point with band energies (20 atoms, 140 k-points, bands at 84 k-points, spin-polarised): 85 s on 16 vCPUs (AMD EPYC).", "Together these used 2.9 vCPU-hours."]}}